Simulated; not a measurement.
{"formula": "Fe3Ir8", "space_group": "C2/m", "property": "surface energy and work function", "of": {"face": "(0 1 0)", "termination": "Fe3Ir8, with Fe3Ir8 at 1.89 Å beneath it as cut"}, "method": {"name": "r²SCAN on a slab", "program": "dft", "known_error": "In our r²SCAN tests on four faces of Fe and Ni, work functions were 0.25 to 1.0 eV too low, and Fe's mean surface energy matched measurement; other magnets' are untested."}, "notes": ["Those differ slightly, which adds to the error of any difference between the runs, and can by itself fail a check.", "The slab was started in the crystal's magnetic order, and no other was tried at the face.", "The surface stress is rough: in our test on one face of a metal, it went from 0.8 to 1.9 N/m with the mesh and the thickness.", "The moments are sizes, for each element's outermost atoms, however deep those lie. Each is within a sphere whose radius is about 0.4 of its atom's shortest bond, so a change in that bond at the face changes the value by that alone.", "The cut breaks 30.2 Fe–Ir (2.68 to 2.69 Å) and 25.1 Ir–Ir (2.67 to 2.69 Å) bonds per nm², for the two new faces together.", "The slab is bare and stoichiometric. A learned potential (PET-OMat) chose its cut and starting positions, from which r²SCAN relaxed it. A reconstruction may have been missed, and no other thickness was tried.", "The values leave out spin–orbit coupling.", "The remaining notes are on the crystal's structure and ground state.", "r²SCAN puts the magnetic metals Cr, Fe and Co too low in energy beside many of their compounds, so one that has been made can seem unstable, most of all where that element is among its competing phases.", "r²SCAN can give a metal moments that are too large, or that the real one lacks, and can choose the wrong order."], "structure": {"cell": {"a": 8.487, "b": 3.79, "c": 9.718, "beta": 105.17}, "sites": [["Fe", "2a", 0, 0, 0], ["Fe", "4i", 0.0889, 0, 0.637], ["Ir", "4i", 0.1824, 0, 0.2736], ["Ir", "4i", 0.2735, 0, 0.909], ["Ir", "4i", 0.3629, 0, 0.5448], ["Ir", "4i", 0.4544, 0, 0.1819]], "relaxed_in": "r²SCAN", "starting_structure": "a calculated one from the Alexandria database", "slab": {"atoms": 66, "thickness_A": 11.4, "surface_cell": {"a": 8.49, "b": 9.72, "gamma": 74.8}}}, "values": {"surface_energy_J_per_m2": 2.94, "work_function_eV": 5.17, "tensile_surface_stress_averaged_over_directions_N_per_m": 2.1, "outer_atoms_move_out_from_slab_middle_A": {"Ir": -0.09, "Fe": -0.03}, "moment_within_spheres_of_topmost_atoms_μB": {"Fe": 3.34}, "their_moment_within_spheres_in_the_crystal_μB": {"Fe": 3.15}}, "ground_state": {"method": "r²SCAN", "program": "dft", "energy_above_hull_meV_per_atom": 27, "magnetic_order": "ferrimagnetic"}, "run_times": {"this_property": ["The learned potential PET-OMat, first guess at the structure, which DFT may not use (11 atoms): 11 s on 4 vCPUs (Intel Xeon).", "The learned potential PET-OMat, screening and relaxations of candidate slabs, 3 runs (at most 96 atoms): from 18 s (1 face) to 2.2 min (20 faces) on 16 vCPUs, summing to 3.0 min.", "r²SCAN relaxation in a fixed cell, 2 runs (spin-polarised, cell with vacuum): 3.4 min (66 atoms, 20 k-points, 5 steps) and 4.0 min (55 atoms, 24 k-points, 6 steps) on 16 vCPUs (AMD EPYC).", "r²SCAN single point, 3 runs (spin-polarised): from 55 s (11 atoms, 1,470 k-points) to 4.3 min (55 atoms, 48 k-points, cell with vacuum) on 16 vCPUs (AMD EPYC), summing to 9.0 min.", "r²SCAN single point, 2 runs (11 atoms, 1,440 k-points, spin-polarised): 74 s to 2.6 min each on 16 vCPUs (AMD EPYC).", "r²SCAN relaxation in a fixed cell (55 atoms, 24 k-points, spin-polarised, cell with vacuum, 5 steps): 8 s on one H100 GPU.", "r²SCAN single point (55 atoms, 48 k-points, spin-polarised, cell with vacuum): 40 s on one H100 GPU.", "Together these used 6.2 vCPU-hours and 48 s of an H100.", "These runs were for 3 cuts of its faces together."]}}